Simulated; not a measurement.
{"formula": "Li4RuIrO6", "space_group": "C2", "property": "altermagnetism and spin splitting", "method": {"name": "r²SCAN", "program": "dft", "known_error": "Its classing of a given order agreed with a second analysis for all 137 antiferromagnets in our tests, so it is as sure as the calculated order and structure."}, "notes": ["The values leave out spin–orbit coupling.", "The remaining notes are on the crystal's structure and ground state.", "The ground state's two gaps alone don't show whether spin–orbit coupling has inverted the bands.", "With spin–orbit coupling a gap in r²SCAN is usually too narrow, unless the bands are inverted, so it needn't be nearer the real one than the gap without.", "The magnetic orders were compared without spin–orbit coupling, which is strong on Ru and Ir, and can change which is lowest.", "r²SCAN can choose the wrong magnetic order, or give one to a crystal that really has none."], "caution": "The crystal's structure or ground state is in some doubt; see the notes after the results.", "structure": {"cell": {"a": 5.054, "b": 8.748, "c": 5.123, "beta": 109.17}, "sites": [["Li", "2a", 0, 0, 0], ["Li", "2a", 0, 0.3185, 0], ["Li", "2a", 0, 0.6582, 0], ["Li", "2b", 0, 0.1585, 0.5], ["Ru", "2b", 0, 0.8254, 0.5], ["Ir", "2b", 0, 0.4918, 0.5], ["O", "4c", 0.2381, 0.6626, 0.7381], ["O", "4c", 0.2435, 0.9854, 0.7373], ["O", "4c", 0.2444, 0.8271, 0.2644]], "relaxed_in": "r²SCAN", "starting_structure": "a calculated one from the Open Quantum Materials Database"}, "values": {"is_altermagnet": false, "largest_spin_moment_within_a_sphere_μB": 1.42}, "ground_state": {"method": "r²SCAN", "program": "dft", "energy_above_hull_meV_per_atom": 17, "magnetic_order": "antiferromagnetic"}, "notes_on_the_results": {"notes": ["In the calculated order, spins are parallel out to 5.05 Å, and opposed in all of the Ru–Ru pairs at 5.12 Å and in all at 5.90 Å. The real crystal's pattern can be another.", "It isn't an altermagnet, since a translation takes one spin's atoms to the other's, which makes the two spins' bands the same at every k-point. None of the orders that were searched is one.", "The remaining notes are on the crystal's structure and ground state.", "Without a U, the gap in r²SCAN of a compound with moments on an open d shell can be several times too narrow."]}}